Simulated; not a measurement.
{"formula": "Pb3SnBr8", "space_group": "R-3m", "property": "one free layer's structure and bands, and the energy to peel it off the crystal", "method": {"name": "r²SCAN+rVV10, with HSE06 for the gap that is marked so", "program": "dft", "known_error": "In our tests its exfoliation energies lay within the wide scatter of measurements for three crystals and 35% under the one measurement for a fourth, the gaps of 11 monolayers were on average a fifth narrower than tunnelling spectra give on a substrate (which itself narrows them), and the ionisation energies of three dichalcogenides were within 0.15 eV of the usual values on a substrate, so that with the narrow gaps their affinities came out 0.4 to 0.6 eV too large, while wide-gap BN's ionisation energy was 1.5 eV too small. Those tests were all without HSE06."}, "notes": ["The layer's other figures leave out spin–orbit coupling.", "The shortest contact between the crystal's layers is Br–Br.", "The layer was relaxed with about 14 Å of vacuum between its images, keeping its symmetry, and wasn't tested for distortions or unstable vibrations. Its cell is converged to about 0.3% by its stress, with any steps made between relaxations in fixed cells.", "The space group and the ground state are the bulk crystal's, as are the sizes of the errors in the later notes, though their warnings about the method hold for the layer too.", "The remaining notes are on the crystal's structure and ground state.", "Without spin–orbit coupling, the gap in r²SCAN+rVV10 of a halide of Tl or Pb is typically about 10% too narrow.", "With spin–orbit coupling a gap in r²SCAN+rVV10 is usually too narrow, so it needn't be nearer the real one than the gap without."], "caution": "Some of these results are doubtful; see the notes after them.", "values": {"exfoliation_energy_meV_per_Å2": 11.0, "exfoliation_energy_meV_per_atom": 61, "layer_band_gap_eV": 2.6, "layer_gap_is_direct": false, "layer_least_direct_gap_eV": 2.96, "layer_valence_top_at": "K", "layer_conduction_bottom_at": "Γ", "layer_band_gap_hse06_eV": 3.06, "layer_band_gap_with_spin_orbit_eV": 2.18, "layer_ionisation_energy_eV": 6.67, "layer_electron_affinity_eV": 4.08, "layer_magnetic_order": "none", "layer_thickness_between_outermost_nuclei_Å": 3.4, "layer_strain_when_freed_percent": -0.9, "layer_spacing_in_the_crystal_Å": 6.23, "shortest_contact_between_layers_Å": 3.86}, "structure": {"free_layer": {"layer_group_in_its_standard_setting": "p-3m1", "cell": {"a": 8.72, "b": 8.72, "gamma": 120.0}, "columns": ["element", "x", "y", "height_Å"], "atoms": [["Pb", 0.0, 0.5, 0.0], ["Pb", 0.5, 0.0, 0.0], ["Pb", 0.5, 0.5, 0.0], ["Sn", 0.0, 0.0, 0.0], ["Br", 0.6667, 0.3333, -1.698], ["Br", 0.1645, 0.329, -1.684], ["Br", 0.1645, 0.8355, -1.684], ["Br", 0.671, 0.8355, -1.684], ["Br", 0.329, 0.1645, 1.684], ["Br", 0.8355, 0.1645, 1.684], ["Br", 0.8355, 0.671, 1.684], ["Br", 0.3333, 0.6667, 1.698]], "relaxed_in": "r²SCAN+rVV10"}, "bulk_crystal": {"cell": {"a": 8.802, "c": 18.705}, "sites": [["Pb", "9d", 0.5, 0, 0.5], ["Sn", "3b", 0, 0, 0.5], ["Br", "6c", 0, 0, 0.2553], ["Br", "18h", 0.1645, 0.8355, 0.5882]], "relaxed_in": "r²SCAN+rVV10", "starting_structure": "a calculated one from the Alexandria database"}}, "ground_state": {"method": "r²SCAN+rVV10", "program": "dft", "energy_above_hull_meV_per_atom": 43, "magnetic_order": "none"}, "notes_on_the_results": {"notes": ["Where the edges lie is less sure than the gap, since other valleys may come close.", "In HSE06, by the DFT code, at the same positions and without spin–orbit coupling, the layer's gap is 3.06 eV, indirect by 0.38 eV. The crystal's gap in HSE06 is 2.88 eV.", "In the DFT code's r²SCAN+rVV10, the layer's gap is 2.18 eV with spin–orbit coupling and 2.60 eV without."]}, "run_times": {"this_property": ["r²SCAN+rVV10 single point, 10 runs (12 atoms): from 14 s to 29 s (both of those: 45 k-points) on 4 vCPUs (Intel Xeon), summing to 3.1 min.", "r²SCAN+rVV10 single point (12 atoms, 45 k-points): 7 s on 16 vCPUs (Intel Xeon).", "r²SCAN+rVV10 relaxation in a fixed cell, 3 runs (12 atoms, 9 k-points, cell with vacuum, 4 steps): 24 to 37 s each on 4 vCPUs (Intel Xeon), summing to 91 s.", "r²SCAN+rVV10 single point with band energies, 6 runs (12 atoms, 9 k-points, cell with vacuum): from 7 s (bands at 21 k-points) to 33 s (bands at 51 k-points) on 16 vCPUs, summing to 1.8 min.", "HSE06 single point with band energies (12 atoms, 9 k-points, bands at 2 k-points, cell with vacuum): 28 s on 32 vCPUs (Intel Xeon).", "HSE06 single point with band energies, 2 runs (12 atoms, 3×3×3 k-mesh): 13 s (bands at 1 k-point) and 25 s (bands at 2 k-points) on 16 vCPUs.", "r²SCAN+rVV10+SOC single point with band energies, 2 runs (12 atoms, 9 k-points, cell with vacuum): 11 s (bands at 13 k-points) and 37 s (with a search for the band edges over many further k-points) on 16 vCPUs.", "Together these used 87 vCPU-minutes."]}}